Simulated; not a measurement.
{"formula": "C12H22O6Zn", "space_group": "P-1", "property": "orbital make-up of the electronic states", "method": {"name": "r²SCAN+rVV10, with Löwdin's projections of the states", "program": "our DFT code", "known_error": "In our tests on 61 crystals, our DFT code and VASP agreed within 0.05 eV on a centre and 1 point on a share nine times in ten, but another choice of orbitals often changes a share by 10 to 60% of itself, and typically moves a centre by 0.1 eV, or by 0.3 for an early metal's d and 0.7 for a metal's p."}, "notes": ["Our DFT code projects the states on free atoms' orbitals, made orthogonal by Löwdin's method, and our own script averages over energy, so counts and shares are approximate.", "A shell's centre is the mean energy of the middle 80% of its filled states, over all its element's atoms, and its marks are the means around their 10% and 90% points. Its count includes its share of the bonds, so a formally empty shell has one too.", "What a shell has below the lowest energy that is counted, as in the 2s bands of N, O and F, is left out, so its count can be short.", "In our tests against measurement (in arXiv:1505.05245 and arXiv:2007.11150), r²SCAN put the d states of Zn and Cd 1.6 to 3.2 eV too high.", "Energies are from the valence-band top, and states are counted down to −12 eV, or −17 for Zn 3d. A shell may have gaps between its marks, so its centre is a mean and needn't be a level. Weight in a distant band can pull a mark far out, and the centre too.", "The shares of the highest filled and the lowest empty state are means over any states that are degenerate with them. Those within 0.3 eV can differ, since a flatter band nearby can outweigh that state.", "The rest of the states lies in shells that aren't named, such as most elements' outer s, or in no orbital, as between the atoms. Most metals' empty p shells aren't projected on, so their neighbours' counts and shares take in part of that weight.", "The remaining notes are on the crystal's structure and ground state.", "In a crystal of molecules, the gap in r²SCAN+rVV10 was typically 35 to 45% narrower than by G₀W₀ in our tests."], "structure": {"cell": {"a": 5.266, "b": 7.149, "c": 10.279, "alpha": 69.46, "beta": 81.49, "gamma": 76.5}, "sites": [["Zn", "1a", 0, 0, 0], ["H", "2i", 0.0165, 0.4728, 0.8628], ["H", "2i", 0.162, 0.7075, 0.5188], ["H", "2i", 0.1798, 0.0343, 0.5633], ["H", "2i", 0.2832, 0.5103, 0.931], ["H", "2i", 0.2584, 0.5336, 0.4238], ["H", "2i", 0.2517, 0.1591, 0.2913], ["H", "2i", 0.3434, 0.3688, 0.8129], ["H", "2i", 0.3707, 0.1676, 0.0483], ["H", "2i", 0.4002, 0.3725, 0.2266], ["H", "2i", 0.4393, 0.7237, 0.3954], ["H", "2i", 0.4471, 0.2048, 0.4], ["C", "2i", 0.0761, 0.8292, 0.3002], ["C", "2i", 0.1473, 0.0358, 0.6693], ["C", "2i", 0.212, 0.4034, 0.8979], ["C", "2i", 0.2413, 0.6914, 0.4182], ["C", "2i", 0.337, 0.9099, 0.7611], ["C", "2i", 0.4282, 0.2135, 0.2939], ["O", "2i", 0.153, 0.8118, 0.1819], ["O", "2i", 0.1943, 0.2221, 1.0131], ["O", "2i", 0.3302, 0.8946, 0.8888]], "relaxed_in": "r²SCAN+rVV10", "starting_structure": "a measured one from the Crystallography Open Database"}, "values": {"filled_shells": {"Zn 3d": {"electrons_per_atom": 10.0, "centre_eV": -3.96, "lower_mark_eV": -5.6, "upper_mark_eV": -2.2}, "H 1s": {"electrons_per_atom": 0.6, "centre_eV": -5.21, "lower_mark_eV": -9.3, "upper_mark_eV": -2.7}, "C 2p": {"electrons_per_atom": 2.8, "centre_eV": -4.99, "lower_mark_eV": -7.7, "upper_mark_eV": -1.5}, "O 2p": {"electrons_per_atom": 4.8, "centre_eV": -3.88, "lower_mark_eV": -7.7, "upper_mark_eV": -0.5}}, "shares_within_0.3_eV_of_the_valence_band_top_percent": {"O 2p": 51, "C 2p": 39, "Zn 3d": 7, "H 1s": 2, "the rest": 2}, "shares_within_0.3_eV_of_the_conduction_band_bottom_percent": {"C 2p": 60, "O 2p": 26, "H 1s": 10, "the rest": 4}, "shares_of_the_highest_filled_state_percent": {"O 2p": 63, "C 2p": 20, "Zn 3d": 13, "H 1s": 1, "the rest": 2}, "shares_of_the_lowest_empty_state_percent": {"C 2p": 57, "O 2p": 25, "H 1s": 12, "the rest": 6}}, "ground_state": {"method": "r²SCAN+rVV10", "program": "our DFT code", "energy_above_hull_meV_per_atom": 138, "magnetic_order": "none"}, "notes_on_the_results": {"notes": ["The remaining notes are on the crystal's structure and ground state.", "Its volume ends 6% smaller than in the measured structure from which it began. The calculation leaves out thermal and zero-point expansion."]}, "run_times": {"this_property": ["Our DFT code, r²SCAN+rVV10 single point with density of states (41 atoms, 60 k-points, 594-point k-mesh for the density of states): 67 s on 16 vCPUs (AMD EPYC)."]}}